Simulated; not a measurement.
{"formula": "Ni20Zn3B6", "space_group": "Fm-3m", "property": "orbital make-up of the electronic states", "method": {"name": "r²SCAN, with Löwdin's projections of the states", "program": "our DFT code", "known_error": "In our tests on 61 crystals, our DFT code and VASP agreed within 0.05 eV on a centre and 1 point on a share nine times in ten, but another choice of orbitals often changes a share by 10 to 60% of itself, and typically moves a centre by 0.1 eV, or by 0.3 for an early metal's d and 0.7 for a metal's p."}, "notes": ["Our DFT code projects the states on free atoms' orbitals, made orthogonal by Löwdin's method, and our own script averages over energy, so counts and shares are approximate.", "A shell's centre is the mean energy of the middle 80% of its filled states, over all its element's atoms, and its marks are the means around their 10% and 90% points. Its count includes its share of the bonds, so a formally empty shell has one too.", "In our tests against measurement (in arXiv:1505.05245 and arXiv:2007.11150), r²SCAN put the d states of Zn and Cd 1.6 to 3.2 eV too high.", "Energies are from the Fermi level, and states are counted down to −12 eV, or −17 for Zn 3d and B 2p. A shell may have gaps between its marks, so its centre is a mean and needn't be a level. Weight in a distant band can pull a mark far out, and the centre too.", "Densities of states are of both spins, and are converged to about 5%, except beside narrow peaks and in dips. Those at the Fermi level are averaged over about 0.1 eV, so beside a steep edge they take in its tail.", "The rest of the states lies in shells that aren't named, such as most elements' outer s, or in no orbital, as between the atoms. Most metals' empty p shells aren't projected on, so their neighbours' counts and shares take in part of that weight."], "values": {"filled_shells": {"Ni 3d": {"electrons_per_atom": 8.8, "centre_eV": -1.99, "lower_mark_eV": -4.2, "upper_mark_eV": -0.4}, "Zn 3d": {"electrons_per_atom": 10.0, "centre_eV": -7.13, "lower_mark_eV": -7.6, "upper_mark_eV": -6.4}, "B 2p": {"electrons_per_atom": 2.8, "centre_eV": -4.69, "lower_mark_eV": -7.0, "upper_mark_eV": -2.2}}, "states_at_the_fermi_level_per_eV_per_atom": 0.46, "mean_states_per_eV_per_atom_in_ranges_from_the_fermi_level": {"−1.5 to 0 eV": 1.75, "−0.3 to 0 eV": 1.22, "0 to 0.3 eV": 0.3, "0 to 1.5 eV": 0.35}, "shares_at_the_fermi_level_percent": {"Ni 3d": 79, "B 2p": 7, "the rest": 13}, "states_at_the_fermi_level_per_eV_per_atom_of_its_element": {"Ni 3d": 0.53, "Zn 3d": 0.015, "B 2p": 0.16}}, "structure": {"cell": {"a": 10.392}, "sites": [["Ni", "32f", 0.383, 0.383, 0.383], ["Ni", "48h", 0, 0.169, 0.169], ["Zn", "4a", 0, 0, 0], ["Zn", "8c", 0.25, 0.25, 0.25], ["B", "24e", 0.275, 0, 0]], "relaxed_in": "r²SCAN", "starting_structure": "a calculated one from the Materials Project"}, "ground_state": {"method": "r²SCAN", "program": "our DFT code", "energy_above_hull_meV_per_atom": 0, "magnetic_order": "none"}, "notes_on_the_results": {"notes": ["Within 1.5 eV of the Fermi level the density of states, per eV and atom and averaged over about 0.1 eV, is highest (2.39) at −1.00 eV. It stays above half of that from −1.78 to −0.12 eV, which reaches beyond those 1.5 eV. Within 1.5 eV of the Fermi level it is lowest (0.20) at the upper end of that range."]}, "run_times": {"this_property": ["Our DFT code, r²SCAN single point with density of states (29 atoms, 6×6×6 k-mesh, 11×11×11 k-mesh for the density of states): 41 s on 16 vCPUs (AMD EPYC)."]}}